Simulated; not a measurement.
{"formula": "ZrNiSi", "space_group": "Pnma", "property": "surface energy and work function", "of": {"face": "(0 0 1)", "termination": "Ni, with Si at 0.36 Å beneath it as cut"}, "method": {"name": "r²SCAN on a slab", "program": "dft", "known_error": "In our r²SCAN tests, work functions were 0.2 eV too low on average and up to 0.7 (37 faces of 16 crystals), and five elements' mean surface energies within 21% of measurement; compounds' are untested."}, "notes": ["The slab has no spin, so any moment that Ni would take up at the face is left out.", "The surface stress is rough: in our test on one face of a metal, it went from 0.8 to 1.9 N/m with the mesh and the thickness.", "The slab is bare and stoichiometric. A learned potential (PET-OMat) chose its cut and starting positions, from which r²SCAN relaxed it. A reconstruction may have been missed, and no other thickness was tried."], "caution": "The crystal's structure or ground state is in some doubt; see the notes after the results.", "values": {"surface_energy_J_per_m2": 2.4, "work_function_eV": 4.32, "tensile_surface_stress_averaged_over_directions_N_per_m": 1.0, "outer_atoms_move_out_from_slab_middle_A": {"Ni": -0.32}}, "structure": {"cell": {"a": 6.467, "b": 3.799, "c": 7.252}, "sites": [["Zr", "4c", 0.0152, 0.25, 0.187], ["Ni", "4c", 0.1396, 0.25, 0.5613], ["Si", "4c", 0.2747, 0.25, 0.8885]], "relaxed_in": "r²SCAN", "starting_structure": "a calculated one from the Materials Project", "slab": {"atoms": 24, "thickness_A": 14.5, "surface_cell": {"a": 3.8, "b": 6.47, "gamma": 90.0}}}, "ground_state": {"method": "r²SCAN", "program": "dft", "energy_above_hull_meV_per_atom": 0, "magnetic_order": "none"}, "notes_on_the_results": {"notes": ["The cut breaks 16.3 Ni–Si (2.34 Å), 16.3 Zr–Ni (2.83 to 3.02 Å), 8.1 Ni–Ni (2.77 Å), 8.1 Zr–Si (2.74 Å) and 8.1 Zr–Zr (3.32 Å) bonds per nm², for the two new faces together.", "Another cut of this face gives 2.65 J/m².", "The remaining notes are on the crystal's structure and ground state.", "Learned potentials relaxed some other structures of this formula and put them higher, and DFT didn't calculate them, so one may still be lower."]}, "run_times": {"this_property": ["The learned potential PET-OMat, first guess at the structure, which DFT may not use (12 atoms): 8 s on 4 vCPUs (AMD EPYC).", "The learned potential PET-OMat, screening and relaxations of candidate slabs, 3 runs (at most 112 atoms): from 42 s (1 face) to 3.4 min (13 faces) on 16 vCPUs (AMD EPYC), summing to 5.0 min.", "r²SCAN relaxation in a fixed cell, 4 runs (cell with vacuum): from 31 s (24 atoms, 60 k-points, 5 steps) to 86 s (48 atoms, 30 k-points, 6 steps) on 16 vCPUs (AMD EPYC), summing to 3.9 min.", "r²SCAN single point, 6 runs: from 24 s (12 atoms, 1,215 k-points) to 65 s (24 atoms, 135 k-points, cell with vacuum) on 16 vCPUs (AMD EPYC), summing to 4.6 min.", "r²SCAN single point (12 atoms, 1,260 k-points): 61 s on 4 vCPUs (AMD EPYC).", "Together these used 3.7 vCPU-hours.", "These runs were for 4 cuts of its faces together."]}}